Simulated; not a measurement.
{"material": "Sc₅Si₃ on 4H-SiC(0001)", "family": "contacts to silicon carbide", "design": {"semiconductor": "4H-SiC", "face": "(0001)", "contact": "Sc5Si3"}, "name": "Sc₅Si₃ on 4H-SiC(0001)", "semiconductor": "4H-SiC", "semiconductor_face": "(0001)", "contact": "Sc5Si3", "contact_structure": "Mn₅Si₃ type", "contact_space_group": "P6_3/mcm", "spin": "none, so any magnetic order is left out", "terminating_element": null, "segregated_element": null, "method": "Periodic cells of alternating semiconductor and contact, each with two interfaces and its own orientation of the contact, which takes the strain. The learned potential PET-MAD chose each cell's endings and arrangement. Our DFT code then relaxed all but the semiconductor's middle in r²SCAN (PAW, 480 eV). A barrier joins r²SCAN's Fermi level to the bulk's HSE06 band edges through the electrostatic potential in that middle, with spin–orbit coupling in the valence edge. It is the named face's, and the interface energy is the mean of that face's and the opposite one's. The interface energy is against the bulk semiconductor and the strained contact, whose strain energy is the learned potential's, at the chemical potentials given, which are in the middle of any range that is left free, and against the pure element for any added atoms. That with no reservoir has each cell at the potentials that favour it least, of those that the two crystals allow. A relaxation has settled once its forces are under 0.12 eV/Å and the next step promises under 0.03 eV, or once they are under 0.35 eV/Å and two steps have gained under 0.03 eV.", "check_against_measurements": {"summary": "This method failed its comparison with measurements on such contacts. Against 8 published barriers of cleanly laid or reacted contacts on bare 6H-SiC, it was 0.39 eV off (root mean square), and 0.18 eV too high on average. Seven more, on oxygen-covered 3C-SiC, were 0.71 eV too low. Over all 15, the difference between two contacts was 0.51 eV off, which is worse than the 0.41 eV of predicting none, and had the right sign in only 12 of 23 pairs that differ by 0.2 eV or more. Most compounds, and interface energies, are unchecked. The calculated gaps are 0.11 to 0.14 eV under the measured ones in Hara's thesis (Kyoto University). So these values are this method's, and aren't known to be a real contact's.", "properties": {}}, "notes": ["with one cell, the barrier is that of the arrangement found, and another search could give a different one", "on this polar face the barrier is rough, as the potential's slope in the semiconductor's middle is followed in a straight line to the face", "every interface is clean and at 0 K; the search lets the outer 3 to 4 Å of each crystal mix, which for a reactive metal can take up most or all of the contact, as that may be only 11 Å thick", "the search is short and can miss the lowest arrangement, and the barriers have no image lowering or band bending", "the k-mesh is shifted to leave out the zone's centre, so states at a band's very edge aren't sampled; a negative barrier means that the Fermi level lies in the band, and its size is rough", "VASP supplied the band edges' small steps from the k-mesh to the true extrema, and the spin–orbit shift", "the search could add or remove outer atoms, so the element that meets the contact needn't be the one that usually ends this face"], "electron_barrier_eV": 1.28, "hole_barrier_eV": 1.85, "hse06_band_gap_eV": 3.14, "interface_energy_J_per_m2": 1.44, "interface_energy_with_no_reservoir_J_per_m2": 1.5, "values_are": "means over the cells", "cells_without_a_result": 0, "barrier_standard_error_eV": 0.27, "barrier_standard_error_is": "from the 0.27 eV by which such a contact's cells usually scatter", "chemical_potentials_against_the_elements_eV": {"Si": -0.36, "C": -0.36, "Sc": -1.12}, "cells": [{"contact_face": "(0001)", "contact_strains_percent": [3.2, 3.2], "area_angstrom2": 57.4, "formula": "C63Sc23Si78", "electron_barrier_eV": 1.28, "hole_barrier_eV": 1.85, "interface_energy_J_per_m2": 1.44, "rough_electron_barrier_at_the_opposite_face_eV": 1.6, "k_mesh": [4, 4, 1], "largest_force_eV_per_angstrom": 0.058, "relaxation_settled": true, "thickest_mixed_layer_angstrom": 0.0, "contact_atoms": 38, "contact_atoms_over_3.6_angstrom_from_the_semiconductors": 23, "structure_from_the_learned_potential": {"lattice_angstrom": [[-1.538, 7.991, 0.0], [-6.152, -5.327, 0.0], [0.004, 1.779, 35.827]], "species": ["Si", "Si", "Si", "Sc", "Sc", "Sc", "Sc", "Sc", "Si", "Si", "Si", "Sc", "Sc", "Sc", "C", "C", "C", "C", "C", "C", "C", "Si", "Si", "Si", "Si", "Si", "Si", "Si", "C", "C", "C", "C", "C", "C", "C", "Si", "Si", "Si", "Si", "Si", "Si", "Si", "C", "C", "C", "C", "C", "C", "C", "Si", "Si", "Si", "Si", "Si", "Si", "Si", "C", "C", "C", "C", "C", "C", "C", "Si", "Si", "Si", "Si", "Si", "Si", "Si", "C", "C", "C", "C", "C", "C", "C", "Si", "Si", "Si", "Si", "Si", "Si", "Si", "C", "C", "C", "C", "C", "C", "C", "Si", "Si", "Si", "Si", "Si", "Si", "Si", "C", "C", "C", "C", "C", "C", "C", "Si", "Si", "Si", "Si", "Si", "Si", "Si", "C", "C", "C", "C", "C", "C", "C", "Si", "Si", "Si", "Si", "Si", "Si", "Si", "C", "C", "C", "C", "C", "C", "C", "Si", "Si", "Si", "Si", "Si", "Si", "Si", "Sc", "Sc", "Sc", "Si", "Si", "Si", "Sc", "Sc", "Si", "Si", "Si", "Sc", "Sc", "Sc", "Sc", "Sc", "Si", "Sc", "Si", "Si", "Sc", "Sc", "Sc", "Sc"], "cartesian_positions_angstrom": [[-2.21, 4.754, -14.884], [-6.091, -4.291, -14.882], [-4.005, -0.467, -14.881], [-6.113, 1.341, -14.854], [-2.722, 2.025, -14.854], [-5.01, 4.628, -14.851], [-6.156, -1.775, -13.502], [-1.54, -0.888, -12.392], [-1.546, 1.818, -12.295], [-3.882, -2.249, -12.295], [-6.88, 0.43, -12.298], [-6.465, 3.312, -12.168], [-4.25, 0.73, -12.168], [-3.129, 3.941, -12.164], [-4.615, 2.66, -10.49], [-4.59, -2.706, -10.453], [-1.587, 2.658, -10.454], [-6.133, 0.039, -10.456], [-0.031, -0.014, -10.366], [-3.075, 5.354, -10.364], [-3.053, -0.021, -10.365], [-4.6, -0.922, -9.807], [-1.521, 4.466, -9.807], [-6.189, -3.553, -9.806], [-4.6, 4.435, -9.753], [-3.087, 1.76, -9.755], [-6.16, 1.788, -9.755], [-1.54, -0.891, -9.696], [-1.53, 4.429, -7.899], [-6.15, -3.542, -7.898], [-4.627, -0.894, -7.899], [-4.618, 4.429, -7.867], [-3.082, 1.78, -7.868], [-6.144, 1.775, -7.868], [-1.539, -0.89, -7.827], [-6.152, -1.778, -7.25], [-4.613, 0.881, -7.246], [-6.157, 3.551, -7.246], [-3.073, 3.553, -7.246], [-1.536, 0.895, -7.239], [-3.086, -1.78, -7.239], [-1.532, 6.206, -7.239], [-1.535, 0.892, -5.348], [-3.074, 3.554, -5.352], [-6.152, -1.776, -5.354], [-1.535, 6.21, -5.348], [-3.082, -1.777, -5.348], [-4.612, 0.884, -5.352], [-6.155, 3.551, -5.352], [-6.151, -3.55, -4.722], [-1.537, 4.437, -4.722], [-4.616, -0.889, -4.722], [-6.151, 1.774, -4.725], [-1.538, -0.889, -4.726], [-3.075, 1.776, -4.725], [-4.616, 4.438, -4.725], [-6.152, -3.552, -2.836], [-1.538, 4.44, -2.836], [-4.614, -0.888, -2.836], [-6.152, 1.776, -2.836], [-1.538, -0.888, -2.836], [-3.076, 1.776, -2.836], [-4.614, 4.44, -2.836], [-4.614, -2.664, -2.205], [-6.152, 0.0, -2.205], [-3.076, 0.0, -2.205], [-4.614, 2.664, -2.205], [0.0, 0.0, -2.205], [-1.538, 2.664, -2.205], [-3.076, 5.327, -2.205], [-4.614, -2.664, -0.312], [-6.152, 0.0, -0.312], [-3.076, 0.0, -0.312], [-4.614, 2.664, -0.312], [0.0, 0.0, -0.312], [-1.538, 2.664, -0.312], [-3.076, 5.327, -0.312], [-6.152, -3.552, 0.312], [-1.538, 4.44, 0.312], [-4.614, -0.888, 0.312], [-6.152, 1.776, 0.312], [-1.538, -0.888, 0.312], [-3.076, 1.776, 0.312], [-4.614, 4.44, 0.312], [-6.152, -3.552, 2.199], [-1.538, 4.44, 2.199], [-4.614, -0.888, 2.199], [-6.152, 1.776, 2.199], [-1.538, -0.888, 2.199], [-3.076, 1.776, 2.199], [-4.614, 4.44, 2.199], [-1.538, 0.888, 2.83], [-3.076, 3.552, 2.83], [-6.152, -1.776, 2.83], [-1.538, 6.215, 2.83], [-3.076, -1.776, 2.83], [-4.614, 0.888, 2.83], [-6.152, 3.552, 2.83], [-1.538, 0.889, 4.726], [-3.078, 3.562, 4.734], [-6.158, -1.772, 4.727], [-1.53, 6.222, 4.727], [-3.081, -1.78, 4.734], [-4.611, 0.881, 4.727], [-6.142, 3.551, 4.734], [-6.145, -3.548, 5.334], [-1.541, 4.453, 5.353], [-4.622, -0.896, 5.353], [-6.138, 1.774, 5.353], [-1.538, -0.894, 5.334], [-3.081, 1.782, 5.334], [-4.613, 4.441, 5.375], [-6.143, -3.544, 7.216], [-3.084, 1.782, 7.216], [-1.536, -0.895, 7.217], [-4.627, -0.902, 7.255], [-1.545, 4.461, 7.256], [-6.13, 1.775, 7.256], [-4.613, 4.441, 7.306], [-1.539, 2.666, 7.813], [-3.075, -0.0, 7.814], [-7.687, 2.668, 7.814], [-6.152, 0.003, 7.896], [-4.628, -2.671, 7.915], [-3.076, 5.348, 7.916], [-4.597, 2.656, 7.917], [-3.069, 0.002, 9.67], [-1.542, 2.659, 9.668], [-0.003, 0.011, 9.671], [-6.152, 0.002, 9.824], [-4.643, -2.675, 9.876], [-3.074, 5.361, 9.878], [-4.588, 2.649, 9.879], [-1.533, -0.788, 10.379], [-2.993, 1.724, 10.383], [-6.239, -3.593, 10.382], [-1.528, 4.388, 10.404], [-4.573, -0.851, 10.406], [-6.204, 1.797, 10.41], [-4.614, 4.442, 10.491], [-3.122, 5.686, 12.608], [-4.893, -2.884, 12.611], [-4.279, 2.533, 12.61], [-1.626, 3.5, 12.652], [-3.748, -0.495, 12.652], [-6.923, 2.328, 12.659], [-1.539, 0.893, 13.351], [-6.147, 0.002, 13.764], [-3.991, 1.319, 15.261], [-2.215, 6.541, 15.262], [-6.086, -2.521, 15.265], [-2.696, 3.79, 15.281], [-3.464, -1.559, 15.285], [-6.132, 3.113, 15.286], [-1.533, 0.891, 16.618], [-6.152, 0.003, 16.694], [-1.612, 3.391, 18.118], [-4.22, 2.472, 18.123], [-3.66, -0.428, 18.119], [-7.018, 2.371, 18.12], [-3.096, 5.769, 18.125], [-4.976, -2.901, 18.125], [-1.536, 0.89, 19.687], [-6.147, 0.002, 19.507]]}, "structure_relaxed_in_r2scan": {"lattice_angstrom": [[-1.538, 7.991, 0.0], [-6.152, -5.327, 0.0], [-0.003, 1.778, 35.863]], "species": ["Si", "Si", "Si", "Sc", "Sc", "Sc", "Sc", "Sc", "Si", "Si", "Si", "Sc", "Sc", "Sc", "C", "C", "C", "C", "C", "C", "C", "Si", "Si", "Si", "Si", "Si", "Si", "Si", "C", "C", "C", "C", "C", "C", "C", "Si", "Si", "Si", "Si", "Si", "Si", "Si", "C", "C", "C", "C", "C", "C", "C", "Si", "Si", "Si", "Si", "Si", "Si", "Si", "C", "C", "C", "C", "C", "C", "C", "Si", "Si", "Si", "Si", "Si", "Si", "Si", "C", "C", "C", "C", "C", "C", "C", "Si", "Si", "Si", "Si", "Si", "Si", "Si", "C", "C", "C", "C", "C", "C", "C", "Si", "Si", "Si", "Si", "Si", "Si", "Si", "C", "C", "C", "C", "C", "C", "C", "Si", "Si", "Si", "Si", "Si", "Si", "Si", "C", "C", "C", "C", "C", "C", "C", "Si", "Si", "Si", "Si", "Si", "Si", "Si", "C", "C", "C", "C", "C", "C", "C", "Si", "Si", "Si", "Si", "Si", "Si", "Si", "Sc", "Sc", "Sc", "Si", "Si", "Si", "Sc", "Sc", "Si", "Si", "Si", "Sc", "Sc", "Sc", "Sc", "Sc", "Si", "Sc", "Si", "Si", "Sc", "Sc", "Sc", "Sc"], "cartesian_positions_angstrom": [[-2.202, 4.734, -14.936], [-6.073, -4.279, -14.929], [-4.01, -0.458, -14.915], [-6.12, 1.347, -14.845], [-2.711, 2.014, -14.848], [-4.992, 4.636, -14.845], [-6.155, -1.773, -13.504], [-1.545, -0.887, -12.412], [-1.536, 1.836, -12.292], [-3.906, -2.245, -12.293], [-6.877, 0.413, -12.294], [-6.472, 3.312, -12.169], [-4.255, 0.741, -12.164], [-3.127, 3.949, -12.17], [-4.614, 2.663, -10.486], [-4.584, -2.701, -10.436], [-1.584, 2.654, -10.437], [-6.138, 0.042, -10.439], [-0.027, -0.014, -10.364], [-3.076, 5.356, -10.365], [-3.052, -0.017, -10.366], [-4.599, -0.917, -9.802], [-1.524, 4.466, -9.802], [-6.184, -3.553, -9.801], [-4.602, 4.434, -9.754], [-3.086, 1.766, -9.754], [-6.156, 1.788, -9.755], [-1.539, -0.889, -9.7], [-1.531, 4.431, -7.895], [-6.15, -3.542, -7.894], [-4.625, -0.892, -7.895], [-4.613, 4.43, -7.866], [-3.084, 1.778, -7.865], [-6.146, 1.78, -7.866], [-1.539, -0.889, -7.834], [-6.153, -1.776, -7.251], [-4.616, 0.884, -7.244], [-6.155, 3.554, -7.244], [-3.073, 3.552, -7.244], [-1.537, 0.893, -7.242], [-3.083, -1.778, -7.243], [-1.534, 6.21, -7.243], [-1.536, 0.892, -5.348], [-3.074, 3.554, -5.349], [-6.152, -1.776, -5.352], [-1.536, 6.211, -5.348], [-3.082, -1.777, -5.348], [-4.613, 0.884, -5.349], [-6.156, 3.552, -5.349], [-6.152, -3.55, -4.724], [-1.537, 4.438, -4.724], [-4.616, -0.889, -4.724], [-6.152, 1.774, -4.726], [-1.538, -0.888, -4.729], [-3.076, 1.776, -4.726], [-4.615, 4.439, -4.726], [-6.152, -3.552, -2.836], [-1.538, 4.44, -2.836], [-4.614, -0.888, -2.836], [-6.152, 1.776, -2.836], [-1.538, -0.888, -2.836], [-3.076, 1.776, -2.836], [-4.614, 4.44, -2.836], [-4.614, -2.664, -2.205], [-6.152, 0.0, -2.205], [-3.076, 0.0, -2.205], [-4.614, 2.664, -2.205], [0.0, 0.0, -2.205], [-1.538, 2.664, -2.205], [-3.076, 5.327, -2.205], [-4.614, -2.664, -0.312], [-6.152, 0.0, -0.312], [-3.076, 0.0, -0.312], [-4.614, 2.664, -0.312], [0.0, 0.0, -0.312], [-1.538, 2.664, -0.312], [-3.076, 5.327, -0.312], [-6.152, -3.552, 0.312], [-1.538, 4.44, 0.312], [-4.614, -0.888, 0.312], [-6.152, 1.776, 0.312], [-1.538, -0.888, 0.312], [-3.076, 1.776, 0.312], [-4.614, 4.44, 0.312], [-6.152, -3.552, 2.199], [-1.538, 4.44, 2.199], [-4.614, -0.888, 2.199], [-6.152, 1.776, 2.199], [-1.538, -0.888, 2.199], [-3.076, 1.776, 2.199], [-4.614, 4.44, 2.199], [-1.538, 0.888, 2.83], [-3.076, 3.552, 2.83], [-6.152, -1.776, 2.83], [-1.538, 6.215, 2.83], [-3.076, -1.776, 2.83], [-4.614, 0.888, 2.83], [-6.152, 3.552, 2.83], [-1.538, 0.888, 4.723], [-3.078, 3.559, 4.732], [-6.158, -1.773, 4.723], [-1.532, 6.22, 4.723], [-3.08, -1.782, 4.732], [-4.612, 0.881, 4.723], [-6.143, 3.551, 4.732], [-6.146, -3.549, 5.335], [-1.541, 4.452, 5.352], [-4.622, -0.897, 5.352], [-6.138, 1.772, 5.352], [-1.538, -0.894, 5.335], [-3.08, 1.779, 5.335], [-4.613, 4.44, 5.376], [-6.145, -3.546, 7.212], [-3.082, 1.778, 7.212], [-1.536, -0.896, 7.213], [-4.626, -0.904, 7.251], [-1.544, 4.459, 7.25], [-6.13, 1.772, 7.25], [-4.612, 4.44, 7.308], [-1.54, 2.664, 7.814], [-3.073, -0.002, 7.815], [-7.687, 2.666, 7.814], [-6.15, -0.0, 7.895], [-4.632, -2.674, 7.915], [-3.073, 5.35, 7.916], [-4.593, 2.652, 7.915], [-3.068, -0.007, 9.658], [-1.546, 2.662, 9.658], [0.005, 0.01, 9.658], [-6.149, -0.001, 9.833], [-4.649, -2.678, 9.879], [-3.065, 5.368, 9.879], [-4.581, 2.638, 9.876], [-1.527, -0.752, 10.41], [-2.966, 1.702, 10.408], [-6.269, -3.608, 10.405], [-1.531, 4.375, 10.403], [-4.558, -0.852, 10.402], [-6.206, 1.804, 10.4], [-4.61, 4.439, 10.492], [-3.124, 5.694, 12.591], [-4.893, -2.883, 12.598], [-4.271, 2.542, 12.605], [-1.618, 3.526, 12.674], [-3.805, -0.5, 12.675], [-6.886, 2.292, 12.663], [-1.541, 0.877, 13.111], [-6.16, 0.005, 13.802], [-4.001, 1.312, 15.279], [-2.2, 6.538, 15.294], [-6.093, -2.511, 15.273], [-2.704, 3.785, 15.274], [-3.456, -1.566, 15.267], [-6.135, 3.124, 15.273], [-1.537, 0.893, 16.612], [-6.147, 0.002, 16.687], [-1.595, 3.376, 18.134], [-4.214, 2.478, 18.14], [-3.658, -0.395, 18.125], [-7.045, 2.361, 18.129], [-3.106, 5.771, 18.138], [-4.977, -2.908, 18.142], [-1.538, 0.89, 19.7], [-6.147, 0.008, 19.535]]}}], "notes_on_the_results": {"notes": ["the search could add or remove atoms at the chemical potentials given, as if from a reservoir, and the interface energy includes what that gained; had the two crystals been their only source, with pure elements left over, the same cells would give 1.50 J/m², or less if those elements reacted in turn"]}, "run_times": ["structure search with the learned potential PET-MAD (164 atoms): 724 s on 16 vCPUs (AMD EPYC).", "r²SCAN relaxation in our DFT code (164 atoms): 87 s on 16 vCPUs (AMD EPYC).", "r²SCAN single point in our DFT code (164 atoms): 430 s on 16 vCPUs (AMD EPYC)."]}